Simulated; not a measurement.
{"formula": "NiRhF6", "space_group": "R-3", "property": "surface energy and band edges", "of": {"face": "(1 0 -1 1)", "termination": "half a plane of Ni, with F at 0.44 Å beneath it as cut"}, "method": {"name": "r²SCAN on a slab", "program": "dft"}, "notes": ["The cut leaves half of one plane on each side, and a face that ends in a whole plane can have very different values.", "The cut breaks 13.0 Ni–F (1.96 Å) bonds per nm², for the two new faces together.", "The slab is bare and stoichiometric. A learned potential (PET-OMat) chose its cut and starting positions, from which r²SCAN relaxed it, with its middle held.", "The remaining notes are on the crystal's structure and ground state.", "r²SCAN can choose the wrong magnetic order, or give one to a crystal that really has none."], "caution": "Some of these results are doubtful; see the notes after them.", "values": {"surface_energy_J_per_m2": null, "ionisation_energy_eV": null, "electron_affinity_eV": null}, "structure": {"cell": {"a": 4.917, "c": 13.47}, "sites": [["Ni", "3a", 0, 0, 0], ["Rh", "3b", 0, 0, 0.5], ["F", "18f", 0.0066, 0.3579, 0.2503]], "relaxed_in": "r²SCAN", "starting_structure": "a calculated one from the Materials Project", "slab": {"atoms": 48, "thickness_A": 12.2, "surface_cell": {"a": 5.31, "b": 8.75, "gamma": 95.0}}}, "ground_state": {"method": "r²SCAN", "program": "dft", "energy_above_hull_meV_per_atom": 0, "magnetic_order": "ferromagnetic"}, "notes_on_the_results": {"notes": ["More than 3.5 Å below the face, neighbouring atoms move 1.3 Å against each other as the slab relaxes, so it may no longer be a piece of this crystal. So its figures are unreliable, and none is given as a value.", "In r²SCAN+U (U = 2.4 eV on Ni) the crystal has a gap of 0.46 eV. Here it's relaxed and cut without the U, which our slabs keep only for closed shells, or for magnets with a clear gap. The slab's d or f electrons may still have settled in other orbitals than the crystal's, which isn't checked directly.", "The remaining notes are on the crystal's structure and ground state.", "Without a U, the gap in r²SCAN of a compound with moments on an open d shell can be several times too narrow.", "The ground state leaves out spin–orbit coupling, which is strong on Rh, and can change or remove the moments, and with them the order and any gap."], "on_the_method": {"known_error": "None applies, since it gives no value."}}, "run_times": {"this_property": ["The learned potential PET-OMat, first guess at the structure, which DFT may not use (8 atoms): 8 s on 4 vCPUs (Intel Xeon).", "The learned potential PET-OMat, screening and relaxations of candidate slabs, 3 runs (at most 96 atoms): from 69 s (1 face) to 5.6 min (14 faces) on 16 vCPUs (Intel Xeon), summing to 8.5 min.", "r²SCAN relaxation in a fixed cell, 10 runs (spin-polarised, cell with vacuum): from 27 s (24 atoms, 25 k-points, 6 steps) to 4.5 min (80 atoms, 40 k-points, 4 steps) on 16 vCPUs (AMD EPYC), summing to 17 min.", "r²SCAN single point, 15 runs (spin-polarised): from 17 s (24 atoms, 25 k-points, cell with vacuum) to 6.9 min (80 atoms, 77 k-points, cell with vacuum) on 16 vCPUs (AMD EPYC), summing to 28 min.", "r²SCAN single point, 2 runs (8 atoms, spin-polarised): 26 s (288 k-points) and 43 s (360 k-points) on 4 vCPUs (AMD EPYC).", "r²SCAN single point with band energies, 2 runs (spin-polarised, cell with vacuum): 94 s (40 atoms, 36 k-points, bands at 38 k-points) and 9.6 min (80 atoms, 77 k-points, bands at 29 k-points) on 16 vCPUs (AMD EPYC).", "r²SCAN single point with band energies, 2 runs (8 atoms, bands at 1 k-point, spin-polarised): 8 s (98 k-points) and 12 s (6×6×6 k-mesh) on 4 vCPUs (AMD EPYC).", "HSE06 single point with band energies (8 atoms, 98 k-points, bands at 5 k-points, spin-polarised): 21 s on 16 vCPUs (AMD EPYC).", "HSE06 single point, 2 runs (24 atoms, spin-polarised, cell with vacuum): 30 min (16 k-points) and 2.1 h (25 k-points) on 16 vCPUs (AMD EPYC).", "HSE06 single point, unfinished (48 atoms, 15 k-points, spin-polarised, cell with vacuum): 5.4 h on 16 vCPUs (AMD EPYC).", "Together these used 146 vCPU-hours.", "These runs were for 4 cuts of its faces together."]}}